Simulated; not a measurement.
{"formula": "MnSb2Te4", "space_group": "C2/m", "property": "refractive index and optical absorption", "method": {"name": "r²SCAN+rVV10 by independent particles, moved to HSE06's gap, without excitons, local fields, phonons or spin–orbit coupling", "program": "dft", "known_error": "We have no test on magnets, and in our tests on 54 other crystals with direct gaps over 1.2 eV, it missed the refractive index measured below the gap by 3% on average."}, "notes": ["In a magnet one shift for all transitions is crude, and those within an ion's own shell, which colour many such crystals, are missing. If p, d or f levels of Sb and Te form a band edge, spin–orbit coupling mixes them, which can brighten a weak or forbidden transition, though not one that parity forbids.", "Spin–orbit coupling, which is left out, narrows the band gap by an estimated 0.08 eV, and may move the onsets by as much.", "The onsets share the error of HSE06's gap. In our tests on eight chalcogenides of divalent manganese, HSE06 missed the measured gap by 0.3 eV on average, and was about 1 eV too narrow in the one oxide.", "The remaining notes are on the crystal's structure and ground state.", "Without a U, the gap in r²SCAN+rVV10 of a compound with moments on an open d shell can be several times too narrow.", "r²SCAN+rVV10 can choose the wrong magnetic order, or give one to a crystal that really has none."], "caution": "The crystal's structure or ground state is in some doubt; see the notes after the results.", "values": {"refractive_index_at_long_wavelengths": 4.45, "electronic_permittivity": 19.8, "refractive_index_at_589_nm": 5.31, "refractive_index_at_589_nm_by_polarisation": {"at 41° from c": 4.6, "along b": 5.57, "at 15° from a": 5.73}, "birefringence_at_long_wavelengths": 0.52, "birefringence_at_589_nm": 1.121, "abbe_number": null, "onset_of_direct_absorption_at_1_per_μm_eV": 1.22, "onset_above_band_gap_eV": 0.23, "onset_of_direct_absorption_at_10_per_μm_eV": 1.38, "direct_absorption_at_589_nm_per_μm": 53, "efficiency_of_an_ideal_solar_cell_0.5_μm_thick_by_direct_absorption_percent": 25.8}, "structure": {"cell": {"a": 14.109, "b": 4.247, "c": 16.138, "beta": 115.37}, "sites": [["Mn", "2a", 0, 0, 0], ["Mn", "2d", 0, 0.5, 0.5], ["Sb", "4i", 0.1507, 0, 0.3789], ["Sb", "4i", 0.2229, 0, 0.8666], ["Te", "4i", 0.1571, 0, 0.5601], ["Te", "4i", 0.1601, 0, 0.1777], ["Te", "4i", 0.3866, 0, 0.0476], ["Te", "4i", 0.4906, 0, 0.3187]], "relaxed_in": "r²SCAN+rVV10", "starting_structure": "a guess, made by putting other elements into another crystal's structure, and relaxing or resizing it with learned potentials"}, "ground_state": {"method": "r²SCAN+rVV10", "program": "dft", "energy_above_hull_meV_per_atom": 15, "magnetic_order": "antiferromagnetic"}, "notes_on_the_results": {"notes": ["Every transition is moved up by 0.31 eV, which makes the least direct gap 1.10 eV, as in HSE06. The band gap in HSE06 is 0.99 eV, and without phonons nothing is absorbed between the two.", "The transition across r²SCAN+rVV10's least direct gap is weak: its Kane energy 2|p|²/m is 0.15 eV, as a mean over polarisations. The first transition at that point whose mean Kane energy is 1 eV or more lies 0.43 eV higher.", "The polarisations' onsets lie close together: their spread, from where one reaches 1 per μm to where all do, is 0.05 eV.", "Up to 8 eV, the mean ε₂, smoothed by 0.1 eV, has a peak of 30 at 2.4 eV.", "Light of 589 nm lies above the direct gap, so the index there is the real part of a complex one, which we haven't tested and which can change fast with the wavelength. The mean index doesn't rise from 656 nm to 486, where it is 5.34 and 4.48, so it has no Abbe number.", "Sunlight (AM1.5G) offers 48.7 mA/cm² above the band gap of 0.99 eV, of which a film 500 nm thick on a mirror, with no reflection at its front, absorbs 40.2 by direct transitions. With only the radiative loss of a perfect absorber with that gap, a film's efficiency would be 25.8%.", "The remaining notes are on the crystal's structure and ground state.", "Another structure of this formula, one built by analogy in space group R-3m, lies 7 meV per atom below the crystal."]}, "run_times": {"this_property": ["HSE06 single point with band energies (28 atoms, 4 k-points, bands at 11 k-points, spin-polarised): 1.9 min on 32 vCPUs (AMD EPYC).", "PBEsol+U single point (28 atoms, 4 k-points, spin-polarised): 18 s on 4 vCPUs (AMD EPYC).", "HSE06 single point (28 atoms, 4 k-points, spin-polarised): 48 s on 16 vCPUs (AMD EPYC).", "r²SCAN+rVV10 single point with independent-particle optics (28 atoms, 60 k-points, 30-point k-mesh for the optics, 390 bands, k·p interpolation between the k-points, spin-polarised): 3.5 min on 16 vCPUs (AMD EPYC).", "r²SCAN+rVV10 single point with independent-particle optics (28 atoms, 60 k-points, 1 k-point for the optics, 65 empty bands, spin-polarised): 3.0 min on 16 vCPUs (AMD EPYC).", "Together these used 3.0 vCPU-hours."]}}